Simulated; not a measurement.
{"formula": "Ba3SrSn2", "space_group": "Ibam", "property": "band gap under pressure", "method": {"name": "r²SCAN, from cells of slightly less and more volume with the shape and atoms relaxed, at 0 K", "program": "dft", "known_error": "In our tests of r²SCAN on nine mostly stiff crystals without moments, the gap's dE/d ln V was on average 1.0 eV from the measured one and its dE/dP 7 meV per GPa, though a soft crystal's error per GPa can be many times that."}, "notes": ["The remaining notes are on the crystal's structure and ground state.", "The ground state's two gaps alone don't show whether spin–orbit coupling has inverted the bands."], "caution": "Some of these results are doubtful; see the notes after them.", "values": {"gap_slope_with_pressure_meV_per_GPa": -152, "gap_slope_with_log_volume_eV": 2.84, "least_direct_gap_slope_with_log_volume_eV": 2.84, "hydrostatic_bulk_modulus_GPa": 18.7}, "structure": {"cell": {"a": 7.853, "b": 17.577, "c": 7.721}, "sites": [["Ba", "4a", 0, 0, 0.25], ["Ba", "8j", 0.2313, 0.3152, 0], ["Sr", "4b", 0.5, 0, 0.25], ["Sn", "8j", 0.2376, 0.6201, 0]], "relaxed_in": "r²SCAN", "starting_structure": "a calculated one from the Alexandria database"}, "ground_state": {"method": "r²SCAN", "program": "dft", "energy_above_hull_meV_per_atom": 66, "band_gap_eV": 0.23, "band_gap_with_spin_orbit_eV": 0.14, "magnetic_order": "none"}, "notes_on_the_results": {"notes": ["With 1% less and more volume (steps of 0.01 in ln V), and the shape and atoms relaxed, the pressure changes by +0.19 and −0.18 GPa, which is a bulk modulus of 18.7 GPa. Each 1% of volume changes a by 0.55%, b by 0.08% and c by 0.37%.", "The r²SCAN gap changes by −28 meV when squeezed and by +28 meV when stretched, so dE/d ln V is 2.84 eV and dE/dP is −151.6 meV per GPa.", "The gap stays direct, so the least direct gap has nearly the same slope.", "Spin–orbit coupling may invert the bands, and these values, which leave it out, could then be far off.", "The remaining notes are on the crystal's structure and ground state.", "In r²SCAN, a gap as narrow as this crystal's is often half the real one, or less."]}, "run_times": {"this_property": ["r²SCAN relaxation in a fixed cell, 6 runs (12 atoms, 75 k-points): from 8 s (1 step) to 20 s (5 steps) on 16 vCPUs (AMD EPYC), summing to 76 s.", "r²SCAN single point with band energies, 3 runs (12 atoms, 48 k-points, bands at 60 k-points): 17 to 18 s each on 16 vCPUs (AMD EPYC), summing to 53 s.", "Together these used 34 vCPU-minutes."]}}